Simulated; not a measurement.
{"formula": "Ba2BiTaS6", "space_group": "C2/m", "property": "band gap under pressure", "method": {"name": "r²SCAN+rVV10, from cells of slightly less and more volume with the shape and atoms relaxed, at 0 K", "program": "dft", "known_error": "In our tests of r²SCAN on nine mostly stiff crystals without moments, the gap's dE/d ln V was on average 1.0 eV from the measured one and its dE/dP 7 meV per GPa, though a soft crystal's error per GPa can be many times that."}, "notes": ["The slopes leave out spin–orbit coupling, which can change them.", "The remaining notes are on the crystal's structure and ground state.", "Without spin–orbit coupling, the gap in r²SCAN+rVV10 of a compound of Pb, Bi or Po can be far wider than the real one, as it is in PbTe and Bi₂Te₃.", "With spin–orbit coupling a gap in r²SCAN+rVV10 is usually too narrow, so it needn't be nearer the real one than the gap without."], "caution": "Some of these results are doubtful; see the notes after them.", "structure": {"cell": {"a": 12.243, "b": 7.054, "c": 7.321, "beta": 125.02}, "sites": [["Ba", "4i", 0.2472, 0, 0.7376], ["Bi", "2a", 0, 0, 0], ["Ta", "2d", 0, 0.5, 0.5], ["S", "4i", 0.2672, 0, 0.1805], ["S", "8j", 0.0498, 0.2592, 0.3184]], "relaxed_in": "r²SCAN+rVV10", "starting_structure": "a calculated one from the Open Quantum Materials Database"}, "values": {"gap_slope_with_pressure_meV_per_GPa": null, "gap_slope_with_log_volume_eV": null, "least_direct_gap_slope_with_log_volume_eV": null, "hydrostatic_bulk_modulus_GPa": 68.1}, "ground_state": {"method": "r²SCAN+rVV10", "program": "dft", "energy_above_hull_meV_per_atom": 82, "band_gap_eV": 1.15, "band_gap_with_spin_orbit_eV": 0.85, "magnetic_order": "none"}, "notes_on_the_results": {"notes": ["With 2% less and more volume (steps of 0.02 in ln V), and the shape and atoms relaxed, the pressure changes by +1.42 and −1.31 GPa, which is a bulk modulus of 68.1 GPa. Each 1% of volume changes a by 0.33%, b by 0.43% and c by 0.20%, and the angles too.", "The r²SCAN+rVV10 gap changes by −22 meV when squeezed and by +13 meV when stretched. Those make no single slope. The squeezed side alone gives a dE/d ln V of 1.11 eV and the stretched side 0.63, and neither counts as a result.", "The least direct gap changes by −35 meV when squeezed and by +25 meV when stretched. Those make no single slope. The squeezed side alone gives a dE/d ln V of 1.77 eV and the stretched side 1.26, and neither counts as a result.", "Its elastic constants didn't settle whether the structure is mechanically stable, and these results are for it with its symmetry kept."]}, "run_times": {"this_property": ["r²SCAN+rVV10 relaxation in a fixed cell, 7 runs (10 atoms, 144 k-points): from 10 s (1 step) to 15 s (4 steps) on 16 vCPUs (AMD EPYC), summing to 87 s.", "r²SCAN+rVV10 single point with band energies (10 atoms, 48 k-points, bands at 53 k-points): 10 s on 16 vCPUs (AMD EPYC).", "r²SCAN+rVV10 single point with band energies, 2 runs (10 atoms, bands at 27 k-points): 15 s (48 k-points) and 15 s (45 k-points) on 4 vCPUs (AMD EPYC).", "Together these used 28 vCPU-minutes."]}}